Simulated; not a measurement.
{"formula": "MnAsS", "space_group": "Pmn2_1", "property": "band gap", "method": {"name": "HSE06, without phonons or spin–orbit coupling", "program": "dft", "known_error": "In our tests HSE06 left no gap in two magnets that are measured to have one of about 1 eV or more."}, "notes": ["The calculation keeps the crystal's symmetry, so it could miss a gap that needs orbitals or charges to order, or atoms to pair.", "The remaining notes are on the crystal's structure and ground state.", "r²SCAN can give a metal moments that are too large, or that the real one lacks, and can choose the wrong order.", "r²SCAN's large moments on Mn made several metals' volumes over 5% too large in our tests."], "caution": "The crystal's structure or ground state is in some doubt; see the notes after the results.", "structure": {"cell": {"a": 3.696, "b": 4.997, "c": 6.098}, "sites": [["Mn", "2a", 0, 0.2307, 0], ["As", "2a", 0, 0.4391, 0.3862], ["S", "2a", 0, 0.0742, 0.615]], "relaxed_in": "r²SCAN", "starting_structure": "a calculated one from the Alexandria database"}, "values": {"band_gap_eV": 0.0}, "ground_state": {"method": "r²SCAN", "program": "dft", "energy_above_hull_meV_per_atom": 219, "band_gap_eV": 0.0, "magnetic_order": "antiferromagnetic"}, "notes_on_the_results": {"notes": ["The remaining notes are on the crystal's structure and ground state.", "The crystal's relaxation moved far from the starting structure.", "Another structure of this formula, one built by analogy with a form of CoAsS, in space group Pca2_1, lies 10 meV per atom below the crystal."]}, "run_times": {"this_property": ["HSE06 single point with band energies, 2 runs (12 atoms, 72 k-points, bands at 10 k-points, spin-polarised): 8.4 to 8.8 min each on 16 vCPUs (AMD EPYC).", "PBEsol+U single point, 2 runs (12 atoms, 18 k-points, spin-polarised): 9 to 10 s each on 4 vCPUs (AMD EPYC).", "PBEsol+U search for the lowest filling of the orbitals (12 atoms, 18 k-points, spin-polarised, light settings): 18 s on 4 vCPUs (AMD EPYC).", "Together these used 4.6 vCPU-hours."]}}